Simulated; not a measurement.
{"formula": "LiTl2AgSe4", "space_group": "I-4", "property": "relaxed structure and formation energy", "method": {"name": "r²SCAN+rVV10", "program": "dft"}, "notes": ["A learned potential took the relaxation's first steps, and DFT finished it. No distortion of lower symmetry was looked for, except any that an order of spins or orbitals brings, so the crystal may be unstable against one.", "The values with spin–orbit coupling rest on a further run, with no atom moved. All the others leave it out.", "The hull is built from a list of measured and predicted phases of these elements, in the same method. Most of those were relaxed by a learned potential and then loosely by DFT, which in a few left the potential's cell as it was.", "In our tests the cohesive energies of 22 transition metals missed by 0.4 eV per atom on average, and a compound carries its elements' errors in proportion.", "Without spin–orbit coupling, which lowers free atoms of Tl, Pb, Bi and Po, the cohesive energy is too high.", "A label such as Tl1 counts that element's sites, in the structure's order.", "The formation energy is relative to bcc Li, hcp Tl, fcc Ag and trigonal Se.", "Our list of phases has no other structure of this formula, so none was compared.", "r²SCAN+rVV10 puts Cu's and Ag's filled d levels too high, so such a compound's gap is typically 0.6 to 1.1 eV too narrow, and can close."], "caution": "Some of these results are doubtful; see the notes after them.", "values": {"formation_energy_eV_per_atom": -0.464, "energy_above_hull_meV_per_atom": 18, "cohesive_energy_eV_per_atom": 3.0, "band_gap_eV": 0.36, "gap_is_direct": true, "least_direct_gap_eV": 0.36, "density_g_per_cm3": 6.28, "volume_Å3_per_atom": 27.74, "magnetic_order": "none", "formation_energy_with_spin_orbit_eV_per_atom": -0.459, "band_gap_with_spin_orbit_eV": 0.29, "least_direct_gap_with_spin_orbit_eV": 0.29, "dimensions_of_bonding": 3, "is_polar": false, "nearest_neighbours_Å": {"Li–Se": 2.53, "Ag–Se": 2.62, "Tl–Se": 2.67}, "neighbours": {"Li": "4 Se at 2.53 Å [LiSe₄ tetrahedron]", "Tl1": "4 Se at 2.67 Å [TlSe₄ tetrahedron]", "Tl2": "4 Se at 2.67 Å [TlSe₄ tetrahedron]", "Ag": "4 Se at 2.62 Å [AgSe₄ tetrahedron]", "Se": "1 Li at 2.53 Å, 1 Ag at 2.62 Å and 2 Tl at 2.67 Å"}, "lowest_mixture_of_other_formulas": [{"formula": "TlSe", "space_group": "I4/mcm", "share_of_atoms": 0.438, "formation_energy_eV_per_atom": -0.371, "structure_is_from": "the Materials Project"}, {"formula": "AgSe2", "space_group": "Pa-3", "share_of_atoms": 0.281, "formation_energy_eV_per_atom": -0.088, "structure_is_by_analogy": true}, {"formula": "Li2Se", "space_group": "Fm-3m", "share_of_atoms": 0.188, "formation_energy_eV_per_atom": -1.42, "structure_is_from": "the Materials Project"}, {"formula": "TlAgSe", "space_group": "Pnma", "share_of_atoms": 0.094, "formation_energy_eV_per_atom": -0.304, "structure_is_from": "the Materials Project"}], "energy_above_that_mixture_meV_per_atom": 18}, "structure": {"cell": {"a": 6.063, "c": 12.073}, "sites": [["Li", "2a", 0, 0, 0], ["Tl", "2b", 0, 0, 0.5], ["Tl", "2c", 0, 0.5, 0.25], ["Ag", "2d", 0, 0.5, 0.75], ["Se", "8g", 0.2364, 0.2431, 0.8782]], "relaxed_in": "r²SCAN+rVV10", "before_relaxation": {"source": "a calculated one, made by putting other elements into a structure from the Materials Project or the Crystallography Open Database and relaxing it with the learned potential PET-OMat", "space_group": "I-4", "cell": {"a": 6.182, "c": 12.279}, "sites": [["Li", "2a", 0, 0, 0], ["Tl", "2b", 0, 0, 0.5], ["Tl", "2c", 0, 0.5, 0.25], ["Ag", "2d", 0, 0.5, 0.75], ["Se", "8g", 0.2366, 0.2453, 0.8777]]}}, "notes_on_the_results": {"notes": ["With a gap as narrow as this crystal's, r²SCAN+rVV10 can put the wrong valley lowest, as it does in Ge.", "Through its 4 Se, Li shares corners with 8 Tl and 4 Ag. Through its 4 Se, each Tl shares corners with 4 Li, 4 Tl (Tl–Se–Tl 106°) and 4 Ag. Through its 4 Se, Ag shares corners with 4 Li and 8 Tl.", "No moments survive from a start with parallel spins.", "The band gap is direct, at Γ.", "Spin–orbit coupling changes the gap by at most a third, and on average narrows the direct gaps by under a third of the least one, so the bands are taken not to be inverted by it."], "on_the_method": {"known_error": "On compounds with a large volume per atom in our tests, it missed measured formation enthalpies by 0.06 eV per atom and volumes by 1.7% on average. Its competing phases and elements may have used any of our builds. Put on one zero, their energies agreed within 0.13 meV per atom in nine of ten, but about one magnetic run in fifty ended in another state."}}, "run_times": {"relaxation_and_ground_state": ["The learned potential PET-MAD, first guess at the structure, which DFT may not use (8 atoms): 13 s on 4 vCPUs (AMD EPYC).", "r²SCAN+rVV10 single point, 6 runs (8 atoms): from 11 s (4×4×4 k-mesh, light settings) to 39 s (6×6×6 k-mesh) on 4 vCPUs (Intel Xeon), summing to 2.1 min.", "r²SCAN+rVV10 relaxation (8 atoms, 75 k-points, 6 steps): 29 s on 4 vCPUs (Intel Xeon).", "r²SCAN+rVV10 single point with band energies (8 atoms, 5×5×5 k-mesh, bands at 97 k-points): 10 s on 16 vCPUs (AMD EPYC).", "r²SCAN+rVV10 single point with band energies (8 atoms, 5×5×5 k-mesh, bands at 3 k-points): 25 s on 4 vCPUs (Intel Xeon).", "r²SCAN+rVV10+SOC single point with band energies, 2 runs (8 atoms, 4×4×4 k-mesh): 7 s (bands at 9 k-points) and 8 s (with a search for the band edges over many further k-points) on 16 vCPUs (AMD EPYC).", "Together these used 20 vCPU-minutes."]}}